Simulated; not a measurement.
{"formula": "K2NbBr2Cl4", "space_group": "C2/m", "property": "magnetic ground state among collinear orders", "method": {"name": "r²SCAN+rVV10", "program": "dft", "known_error": "On insulators without a U in our tests, it told rightly whether a magnet has a net moment or is an antiferromagnet in 124 of 135, missed measured ordered moments by 0.4 μB on average, and gave an order to 9 of 22 that really have none. Its competing phases and elements may have used any of our builds. Put on one zero, their energies agreed within 0.13 meV per atom in nine of ten, but about one magnetic run in fifty ended in another state."}, "notes": ["The moments are spins alone, and a site's is that within a sphere whose radius is about 0.4 of its atom's shortest bond. That holds only a third to three quarters of a 4d or 5d ion's spin.", "Without a U, the gap in r²SCAN+rVV10 of a compound with moments on an open d shell can be several times too narrow."], "caution": "Some of these results are doubtful; see the notes after them.", "values": {"magnetic_order": "ferromagnetic", "kind_of_order_is_decided_in_this_method": false, "net_moment_μB_per_formula_unit": 1.0, "magnetisation_T": 0.046, "site_moments_μB": {"Nb": 0.63}, "list_of_orders": [{"order": "parallel spins", "energy_meV_per_magnetic_atom": 0}, {"order": "spins opposed in all of the Nb–Nb pairs at 6.90 Å, all at 7.06 Å and half at 7.16 Å", "energy_meV_per_magnetic_atom": 0.0}, {"order": "spins opposed in none of the Nb–Nb pairs at 6.90 Å, all at 7.06 Å and half at 7.16 Å", "energy_meV_per_magnetic_atom": 0.1}, {"order": "spins opposed in all of the Nb–Nb pairs at 6.90 Å, none at 7.06 Å and half at 7.16 Å", "energy_meV_per_magnetic_atom": 0.1}]}, "structure": {"cell": {"a": 12.545, "b": 6.897, "c": 7.064, "beta": 124.23}, "sites": [["K", "4i", 0.2487, 0, 0.7729], ["Nb", "2a", 0, 0, 0], ["Br", "4i", 0.2477, 0, 0.3032], ["Cl", "8j", 0.0268, 0.2437, 0.7857]], "relaxed_in": "r²SCAN+rVV10", "starting_structure": "a calculated one from the Alexandria database"}, "ground_state": {"method": "r²SCAN+rVV10", "program": "dft", "energy_above_hull_meV_per_atom": 3}, "notes_on_the_results": {"notes": ["By their coarse meshes of k-points, the list's energies can be several meV off.", "The magnetic order is undecided, since the lowest states are too close to rank with confidence. One of them has opposed spins and no net moment, and the values are for another.", "This is the lowest state found from seven collinear starts. The list's distances and energies, per Nb, are from rougher runs with fewer k-points, on the structure relaxed from parallel spins. With the full k-points, and relaxed only where that promised a gain, the best other state lies within 0.1 meV per Nb of it. The gap depends on the order: in r²SCAN+rVV10 and on the same k-points, another state, with opposed spins and no net moment, has a gap that is 0.29 eV wider. The list leaves out further states, from +1.3 up."]}}